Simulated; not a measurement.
{"material": "amorphous Hf₀.₅La₀.₅O₁.₂₇N₀.₃₂ on InSb", "family": "amorphous insulators on silicon, germanium and other cubic channels", "design": {"channel": "InSb", "host": "La", "guest": "Hf", "share": 0.5, "nitrogen": 0.2}, "what": "one cell of amorphous Hf₀.₅La₀.₅O₁.₂₇N₀.₃₂", "formula": "Hf19La19N13O47", "method": "Quenched from the melt with the learned potential PET-MAD, which also gave the vibrations, and relaxed with its cell in r²SCAN (our DFT code). The gap with vibrations is from one snapshot, so its difference from the gap at rest is noisy. A gap is at Γ. It passes over one filled level for every 20 anions, and up to as many empty ones that are spread over fewer than ten atoms. The optical permittivity is from r²SCAN in VASP.", "check_against_measurements": {"summary": "This method failed its check, against internal photoemission from one group on 12 channels and photoemission from seven groups on silicon. Between channels, a change in the insulator's conduction edge over the channel's valence edge was 0.68 eV off (root mean square), where 0.5 was allowed and predicting no change gives 0.70. A change of insulator was 0.69 eV off for electrons, against 0.64, and 0.87 for holes, against 0.92. Without silica, both were about twice as far off as predicting no change. Against internal photoemission, the conduction edges of insulators other than silica lay 0.5 eV too low on silicon, on average, and 0.5 eV too high on germanium. Barriers for holes were 0.7 eV too high on average, and Al₂O₃'s and HfO₂'s on silicon 0.9 to 2.3 eV too high. Nine of the alloy channels weren't compared, SiGe among them. The channel's gap, which the barrier for electrons subtracts, is unchecked, as are the density, the permittivity and the bonds.", "properties": {}}, "caveats": ["By our own rule, a cell is partly crystallised if its cations' strongest Bragg peak is over half a perfect crystal's. Glassy ones have 0.15 to 0.4 of it, and some lie between.", "The hybrid's gaps of these glasses can miss those of real films by about 2 eV either way. Silica's is 9.9 eV against a measured 8.9 (Afanas'ev and Stesmans, 2000)."], "quench_ps": 14.1, "partly_crystallised": false, "density_g_cm3": 7.602, "optical_permittivity_zz": 4.804, "gap_ev": {"r2scan": 3.331, "hse06": 4.177, "dielectric_dependent_pbe0": 4.585, "dielectric_dependent_pbe0_with_vibrations": 4.322}, "cations": {"Hf": {"anions_around": 5.632, "median_bond_angstrom": 2.092}, "La": {"anions_around": 6.526, "median_bond_angstrom": 2.497}}, "largest_force_left_ev_angstrom": 0.036, "structure_from_learned_potential": {"lattice_angstrom": [[11.478, 0.0, 0.0], [0.0, 11.478, 0.0], [0.0, 0.0, 11.478]], "sites_fractional": [["O", 0.3981, 0.6261, 0.3228], ["Hf", 0.8897, 0.1766, 0.5192], ["Hf", 0.975, 0.367, 0.2397], ["N", 0.896, 0.5225, 0.2497], ["Hf", 0.8773, 0.0523, 0.2482], ["Hf", 0.2214, 0.5644, 0.3081], ["O", 0.3214, 0.2283, 0.1764], ["O", 0.1604, 0.6678, 0.1761], ["La", 0.3396, 0.0661, 0.0269], ["O", 0.1989, 0.0131, 0.6998], ["O", 0.9724, 0.0161, 0.1089], ["O", 0.5933, 0.4195, 0.8063], ["N", 0.9176, 0.5218, 0.855], ["N", 0.5163, 0.0803, 0.2789], ["La", 0.551, 0.8812, 0.2236], ["La", 0.2395, 0.5579, 0.7668], ["O", 0.7683, 0.294, 0.9556], ["O", 0.5989, 0.2496, 0.5585], ["O", 0.759, 0.1756, 0.3897], ["Hf", 0.3719, 0.1622, 0.3325], ["O", 0.6523, 0.6823, 0.2628], ["La", 0.9661, 0.1978, 0.9946], ["N", 0.1203, 0.4177, 0.6677], ["O", 0.397, 0.0733, 0.5104], ["O", 0.0604, 0.2081, 0.5681], ["O", 0.1825, 0.6792, 0.9218], ["O", 0.245, 0.0371, 0.3054], ["O", 0.7082, 0.4768, 0.4393], ["O", 0.8872, 0.2213, 0.1909], ["La", 0.6937, 0.2164, 0.7809], ["N", 0.0518, 0.3761, 0.0804], ["Hf", 0.4532, 0.3709, 0.9108], ["O", 0.2683, 0.7328, 0.6243], ["Hf", 0.5592, 0.584, 0.755], ["N", 0.496, 0.2097, 0.9557], ["O", 0.8982, 0.8582, 0.2685], ["O", 0.2897, 0.4445, 0.9545], ["La", 0.0235, 0.5856, 0.0313], ["Hf", 0.5228, 0.8392, 0.871], ["O", 0.4813, 0.3307, 0.3663], ["La", 0.3421, 0.6614, 0.0457], ["La", 0.1572, 0.8801, 0.2015], ["Hf", 0.8833, 0.673, 0.7427], ["O", 0.0062, 0.2584, 0.814], ["La", 0.5254, 0.5, 0.2304], ["La", 0.4262, 0.366, 0.5635], ["O", 0.7083, 0.6524, 0.8046], ["Hf", 0.824, 0.6928, 0.2363], ["O", 0.2637, 0.2589, 0.4736], ["O", 0.0633, 0.5567, 0.4485], ["La", 0.6618, 0.7096, 0.5008], ["La", 0.1894, 0.2252, 0.7566], ["O", 0.2768, 0.5051, 0.4839], ["N", 0.5009, 0.5803, 0.5889], ["O", 0.9491, 0.3482, 0.429], ["N", 0.9615, 0.0489, 0.4068], ["La", 0.8189, 0.8889, 0.0156], ["Hf", 0.3783, 0.672, 0.491], ["O", 0.7284, 0.012, 0.1638], ["La", 0.6045, 0.0455, 0.4842], ["N", 0.8059, 0.0375, 0.5949], ["O", 0.3142, 0.4861, 0.1755], ["La", 0.7446, 0.5018, 0.9714], ["O", 0.3601, 0.3598, 0.7548], ["Hf", 0.1098, 0.7044, 0.5371], ["O", 0.8611, 0.6941, 0.4191], ["Hf", 0.8763, 0.8883, 0.4669], ["Hf", 0.2264, 0.3482, 0.0898], ["La", 0.1275, 0.8647, 0.8352], ["Hf", 0.1299, 0.3723, 0.493], ["Hf", 0.8825, 0.5204, 0.44], ["Hf", 0.7738, 0.9285, 0.7263], ["O", 0.7847, 0.046, 0.8673], ["O", 0.2035, 0.2075, 0.9683], ["N", 0.8467, 0.6858, 0.0611], ["O", 0.061, 0.6881, 0.7074], ["Hf", 0.6565, 0.3166, 0.3983], ["O", 0.8804, 0.5397, 0.6179], ["N", 0.594, 0.9082, 0.7209], ["La", 0.6409, 0.1921, 0.1104], ["N", 0.4453, 0.6757, 0.85], ["N", 0.8163, 0.7905, 0.6173], ["O", 0.1424, 0.3963, 0.3023], ["O", 0.3814, 0.9347, 0.8636], ["Hf", 0.9517, 0.4032, 0.7268], ["O", 0.4748, 0.8166, 0.4835], ["O", 0.5313, 0.4857, 0.029], ["O", 0.9106, 0.8346, 0.8324], ["O", 0.8317, 0.2928, 0.6516], ["La", 0.1543, 0.0464, 0.4898], ["O", 0.3644, 0.8458, 0.138], ["O", 0.6661, 0.3522, 0.2245], ["La", 0.384, 0.9281, 0.6471], ["O", 0.1718, 0.9365, 0.0093], ["O", 0.705, 0.8903, 0.405], ["O", 0.2184, 0.7285, 0.399], ["O", 0.0482, 0.8594, 0.514], ["O", 0.6074, 0.8574, 0.0187]]}, "structure_after_r2scan": {"lattice_angstrom": [[11.878, -0.452, -0.124], [-0.452, 10.958, 0.05], [-0.124, 0.05, 11.707]], "sites_fractional": [["O", 0.4021, 0.6286, 0.3307], ["Hf", 0.8851, 0.1779, 0.5236], ["Hf", 0.9847, 0.3624, 0.2518], ["N", 0.9112, 0.5186, 0.2578], ["Hf", 0.8614, 0.0485, 0.2525], ["Hf", 0.2232, 0.5748, 0.3131], ["O", 0.3457, 0.2495, 0.1713], ["O", 0.1539, 0.6795, 0.1883], ["La", 0.3427, 0.057, 0.0324], ["O", 0.2003, 0.0153, 0.6872], ["O", 0.9713, 0.034, 0.1194], ["O", 0.5783, 0.4277, 0.8011], ["N", 0.9119, 0.5228, 0.8521], ["N", 0.5111, 0.0669, 0.26], ["La", 0.583, 0.8733, 0.1983], ["La", 0.2599, 0.5604, 0.7668], ["O", 0.7572, 0.2919, 0.9558], ["O", 0.5924, 0.2365, 0.5648], ["O", 0.7501, 0.1783, 0.4], ["Hf", 0.385, 0.1486, 0.323], ["O", 0.6545, 0.6614, 0.2537], ["La", 0.9353, 0.2048, 0.9964], ["N", 0.1175, 0.4335, 0.6783], ["O", 0.3938, 0.078, 0.4893], ["O", 0.0476, 0.2073, 0.5822], ["O", 0.1739, 0.6695, 0.9101], ["O", 0.233, 0.0454, 0.2952], ["O", 0.7215, 0.4758, 0.4543], ["O", 0.8719, 0.2267, 0.1986], ["La", 0.6813, 0.1992, 0.7804], ["N", 0.0599, 0.3703, 0.0931], ["Hf", 0.452, 0.3574, 0.9061], ["O", 0.2838, 0.7461, 0.6279], ["Hf", 0.5642, 0.6021, 0.7507], ["N", 0.4966, 0.1883, 0.9365], ["O", 0.8931, 0.8503, 0.2304], ["O", 0.3023, 0.4449, 0.9561], ["La", 0.0189, 0.5753, 0.028], ["Hf", 0.5116, 0.8484, 0.8941], ["O", 0.4756, 0.3212, 0.3766], ["La", 0.3072, 0.6887, 0.0487], ["La", 0.1051, 0.8929, 0.2145], ["Hf", 0.8874, 0.675, 0.7365], ["O", 0.0079, 0.2618, 0.8269], ["La", 0.4963, 0.4776, 0.2236], ["La", 0.4266, 0.3558, 0.5713], ["O", 0.7186, 0.6574, 0.8047], ["Hf", 0.8239, 0.6737, 0.228], ["O", 0.2492, 0.2642, 0.5228], ["O", 0.0685, 0.5709, 0.4539], ["La", 0.6573, 0.6854, 0.4707], ["La", 0.179, 0.2258, 0.7588], ["O", 0.2753, 0.5145, 0.4967], ["N", 0.5017, 0.5826, 0.5885], ["O", 0.952, 0.3495, 0.4371], ["N", 0.9525, 0.0549, 0.4053], ["La", 0.8326, 0.8816, 0.009], ["Hf", 0.3844, 0.6816, 0.4958], ["O", 0.7255, 0.0202, 0.1438], ["La", 0.6047, 0.0255, 0.4811], ["N", 0.7992, 0.0251, 0.5943], ["O", 0.297, 0.5035, 0.1719], ["La", 0.7323, 0.511, 0.9592], ["O", 0.3512, 0.3575, 0.755], ["Hf", 0.125, 0.7181, 0.5414], ["O", 0.8546, 0.698, 0.4103], ["Hf", 0.8715, 0.8868, 0.4804], ["Hf", 0.23, 0.3429, 0.0814], ["La", 0.1353, 0.8683, 0.8348], ["Hf", 0.1299, 0.3839, 0.5105], ["Hf", 0.8938, 0.5243, 0.444], ["Hf", 0.762, 0.9187, 0.7303], ["O", 0.7969, 0.0479, 0.8608], ["O", 0.214, 0.1978, 0.9682], ["N", 0.8492, 0.6673, 0.0583], ["O", 0.0613, 0.7186, 0.7013], ["Hf", 0.6512, 0.3152, 0.4092], ["O", 0.9008, 0.54, 0.6164], ["N", 0.587, 0.9299, 0.7439], ["La", 0.634, 0.2081, 0.1069], ["N", 0.454, 0.6737, 0.8535], ["N", 0.7965, 0.7781, 0.6143], ["O", 0.1454, 0.3981, 0.3249], ["O", 0.3558, 0.9241, 0.8549], ["Hf", 0.9523, 0.4015, 0.7321], ["O", 0.4996, 0.8259, 0.4886], ["O", 0.5447, 0.4365, 0.0375], ["O", 0.9137, 0.8398, 0.8267], ["O", 0.8289, 0.285, 0.6587], ["La", 0.1514, 0.0631, 0.4866], ["O", 0.4339, 0.8605, 0.0627], ["O", 0.6506, 0.3566, 0.2425], ["La", 0.3873, 0.9482, 0.6585], ["O", 0.1809, 0.8962, 0.036], ["O", 0.7284, 0.9038, 0.3789], ["O", 0.235, 0.7429, 0.4078], ["O", 0.0448, 0.8572, 0.4909], ["O", 0.6424, 0.8326, 0.0023]]}, "run_times": ["r²SCAN and HSE06 on the channel's crystal in our DFT code (8 atoms): 59 s on 16 vCPUs (AMD EPYC).", "melt, quench and vibrations of the glass with PET-MAD, 6 runs (98 atoms): 749 to 2,158 s each on 4 vCPUs (AMD EPYC, Intel Xeon).", "r²SCAN relaxation of the glass in our DFT code, 6 runs (98 atoms): 384 to 1,051 s each on 16 vCPUs (AMD EPYC, Intel Xeon).", "levels of the glass in our DFT code, once with HSE06 and twice with dielectric-dependent PBE0, 6 runs (98 atoms): 467 to 2,624 s each on 16 vCPUs (AMD EPYC, Intel Xeon).", "melt and quench of the insulator on the channel with PET-MAD, 10 runs (270 atoms): 1,353 to 10,587 s each on 16 vCPUs (AMD EPYC).", "r²SCAN relaxation of the stack in our DFT code, 10 runs (270 atoms): 791 to 1,248 s each on 16 vCPUs (AMD EPYC, Intel Xeon)."]}